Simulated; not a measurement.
{"formula": "Na14Ba14CaN6", "space_group": "Fm-3m", "property": "Bader charges", "method": {"name": "r²SCAN, with Bader's analysis of the density", "program": "our DFT code", "known_error": "In our tests on over 100 crystals, our DFT code's and VASP's mean charges of an element differed by 0.01 e in the median, and by about 0.3 e at most, in perchlorates, where our DFT code's match a calculation with all the electrons."}, "notes": ["Sites are numbered by element in the order of the structure's list, and are given only where an element's atoms differ by 0.05 e or more.", "A Bader charge is not an oxidation state: in a salt it's usually smaller, and in an alloy it also counts how the atoms share the space.", "Our own script averages the atoms' charges, and gives any maximum of the density on a bond between two like atoms of a non-metal or metalloid to those atoms.", "Electrons between the atoms, as in an electride, count as an atom's unless the density has a maximum there."], "structure": {"cell": {"a": 17.972}, "sites": [["Na", "24d", 0, 0.25, 0.25], ["Na", "32f", 0.3276, 0.3276, 0.3276], ["Ba", "24e", 0.2808, 0, 0], ["Ba", "32f", 0.1053, 0.1053, 0.1053], ["Ca", "4a", 0, 0, 0], ["N", "24e", 0.1429, 0, 0]], "relaxed_in": "r²SCAN", "starting_structure": "a calculated one from the Materials Project"}, "values": {"mean_charges_e": {"Na": -0.35, "Ba": 1.04, "Ca": 1.41, "N": -1.85}, "charges_of_unlike_sites_e": {"Na1": -0.9, "Na2": 0.06, "Ba1": 0.96, "Ba2": 1.11}, "mean_basin_volumes_Å3": {"Na": 50.4, "Ba": 42.7, "Ca": 11.6, "N": 20.8}}, "ground_state": {"method": "r²SCAN", "program": "our DFT code", "energy_above_hull_meV_per_atom": 0, "magnetic_order": "none"}, "run_times": {"this_property": ["Our DFT code, r²SCAN single point with Bader charges (35 atoms, 4×4×4 k-mesh): 30 s on 16 vCPUs (AMD EPYC)."]}}